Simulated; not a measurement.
{"formula": "La3Fe3Ga", "space_group": "Cmcm", "property": "electric field gradients and quadrupole couplings", "method": {"name": "r²SCAN", "program": "dft", "known_error": "In our tests on 74 crystals, none a known magnet or with a U, 83 quadrupole couplings lay typically 10% from the measured ones, but small ones can be far off, and in four salts with nearly degenerate d orbitals Fe's Mössbauer splittings were mostly 1.6 to 3 times too large."}, "notes": ["The gradients are for atoms at rest. Vzz is the tensor's principal value of largest size. A coupling is the size of eQVzz/h, for the isotope's tabulated quadrupole moment Q (Stone, IAEA, INDC(NDS)-0833, 2021). A site's number counts its element's sites in the structure's order.", "The gradients are those of the magnetic state, whose order, uneven filling of the orbitals or slight distortion can give a site a gradient or an asymmetry that the structure's symmetry forbids. Where it makes a site's atoms differ, the largest is given. An NQR line leaves out the hyperfine field of that order, which would split it.", "The remaining notes are on the crystal's structure and ground state.", "r²SCAN puts the magnetic metals Cr, Fe and Co too low in energy beside many of their compounds, so one that has been made can seem unstable, most of all where that element is among its competing phases.", "r²SCAN can give a metal moments that are too large, or that the real one lacks, and can choose the wrong order."], "caution": "Some of these results are doubtful; see the notes after them.", "structure": {"cell": {"a": 4.396, "b": 10.895, "c": 13.449}, "sites": [["La", "4c", 0, -0.0183, 0.25], ["La", "8f", 0, 0.2672, 0.1068], ["Fe", "4c", 0, 0.6656, 0.25], ["Fe", "8f", 0, 0.4369, 0.5855], ["Ga", "4a", 0, 0, 0]], "relaxed_in": "r²SCAN", "starting_structure": "a guess, made by putting other elements into a known structure and scaling its cell"}, "values": {"sites": {"La1": {"Vzz_1e21_V_per_m2": -5.42, "asymmetry": 0.95, "isotope": "139La", "quadrupole_coupling_size_MHz": 27.0, "highest_NQR_line_MHz": 5.23}, "La2": {"Vzz_1e21_V_per_m2": 8.78, "asymmetry": 0.59, "isotope": "139La", "quadrupole_coupling_size_MHz": 43.8, "highest_NQR_line_MHz": 9.03}, "Fe1": {"Vzz_1e21_V_per_m2": -4.93, "asymmetry": 0.1}, "Fe2": {"Vzz_1e21_V_per_m2": 4.58, "asymmetry": 1.0}, "Ga": {"Vzz_1e21_V_per_m2": 5.39, "asymmetry": 0.53, "Vzz_axis": "at 90° to its shortest bond (to Fe)", "isotope": "69Ga", "quadrupole_coupling_size_MHz": 22.3, "highest_NQR_line_MHz": 11.7}}}, "ground_state": {"method": "r²SCAN", "program": "dft", "energy_above_hull_meV_per_atom": 218, "magnetic_order": "antiferromagnetic"}, "notes_on_the_results": {"notes": ["By Löwdin's projections, Ga's p orbital along the axis of Vzz holds 0.87 electrons, and the two across it 0.93 each on average. These counts move charge from anions to cations, so they compare only between sites with like neighbours, and to about 0.03 electron. In our tests an imbalance of under 0.2 electron followed the gradient poorly.", "At La1, La2, Fe1 and Fe2, a coarser mesh of k-points may change the gradient by up to a quarter, or by 0.04 × 10²¹ V/m² where it is small.", "Where the asymmetry is near 1, Vzz's sign and axis say little.", "The remaining notes are on the crystal's structure and ground state.", "In its magnetic order, a distortion strains the crystal by up to 0.4% and shifts atoms by up to 0.02 Å, which is averaged out in the structure that is given."]}, "run_times": {"this_property": ["r²SCAN single point with electric field gradients, 2 runs (28 atoms, spin-polarised): 4.1 min (105 k-points) and 8.6 min (160 k-points) on 16 vCPUs (AMD EPYC).", "r²SCAN single point (28 atoms, 144 k-points, spin-polarised): 8.3 min on 16 vCPUs (Intel Xeon).", "Together these used 5.6 vCPU-hours."]}}